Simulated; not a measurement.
{"formula": "CdCoTeO6", "space_group": "P-31c", "property": "relaxed structure and formation energy", "method": {"name": "r²SCAN+U (U = 2.3 eV on Co)", "program": "dft", "known_error": "On oxides and halides with a U in our tests, it missed measured formation enthalpies by 0.03 eV per atom and volumes by 1% on average. Its competing phases and elements may have used any of our builds. Put on one zero, their energies agreed within 0.13 meV per atom in nine of ten, but about one magnetic run in fifty ended in another state."}, "notes": ["A learned potential took the relaxation's first steps, and DFT finished it. No distortion of lower symmetry was looked for, except any that an order of spins or orbitals brings, so the crystal may be unstable against one.", "The values with spin–orbit coupling rest on a further run, with no atom moved and the spins started along c. All the others leave it out.", "The hull is built from a list of measured and predicted phases of these elements, in the same method. Most of those were relaxed by a learned potential and then loosely by DFT, which in a few left the potential's cell as it was.", "The energies of the metals with a U, and of O₂, F₂ and Cl₂, each have a shift that is fitted to measured formation enthalpies.", "The formation energy is relative to hcp Cd, Co's fitted energy, trigonal Te and O₂'s fitted energy.", "Our list of phases has no other structure of this formula, so none was compared.", "Its gap is called direct or indirect in the zone of the magnetic cell, which is twice as large as the crystal's primitive cell and folds its bands.", "In our tests on oxides, the gap in r²SCAN with a U missed measured ones by 0.5 eV on average, and was about as often too wide as too narrow.", "r²SCAN+U can choose the wrong magnetic order, or give one to a crystal that really has none."], "caution": "Some of these results are doubtful; see the notes after them.", "values": {"formation_energy_eV_per_atom": -1.183, "energy_above_hull_meV_per_atom": 15, "band_gap_eV": 1.57, "gap_is_direct": false, "least_direct_gap_eV": 1.62, "density_g_per_cm3": 6.21, "volume_Å3_per_atom": 11.73, "magnetic_order": "antiferromagnetic", "kind_of_order_is_decided_in_this_method": true, "net_moment_μB_per_formula_unit": 0.0, "formation_energy_with_spin_orbit_eV_per_atom": -1.175, "band_gap_with_spin_orbit_eV": 1.55, "dimensions_of_bonding": 3, "is_polar": false, "nearest_neighbours_Å": {"Co–O": 1.88, "Te–O": 1.93, "Cd–O": 2.3}, "neighbours": {"Cd": "6 O at 2.30 Å [CdO₆ octahedron]", "Co": "6 O at 1.88 Å [CoO₆ octahedron, angles 82 to 93°]", "Te": "6 O at 1.93 Å [TeO₆ octahedron, angles 80 to 94°]", "O": "1 Co at 1.88 Å, 1 Te at 1.93 Å (Co–O–Te 99°) and 1 Cd at 2.30 Å"}, "shortest_distances_of_other_pairs_Å": {"Cd–Co": 3.78}, "lowest_mixture_of_other_formulas": [{"formula": "CdTeO4", "space_group": "Pbcn", "share_of_atoms": 0.667, "formation_energy_eV_per_atom": -1.288, "structure_is_by_analogy": true}, {"formula": "Co3O4", "space_group": "Fd-3m", "share_of_atoms": 0.259, "formation_energy_eV_per_atom": -1.309, "structure_is_from": "the Materials Project"}, {"formula": "O2", "share_of_atoms": 0.074}], "energy_above_that_mixture_meV_per_atom": 15}, "structure": {"cell": {"a": 5.011, "c": 9.707}, "sites": [["Cd", "2b", 0, 0, 0], ["Co", "2c", "1/3", "2/3", 0.25], ["Te", "2d", "2/3", "1/3", 0.25], ["O", "12i", 0.008, 0.37, 0.143]], "relaxed_in": "r²SCAN+U (U = 2.3 eV on Co)", "before_relaxation": {"source": "a calculated one from the Alexandria database", "space_group": "P-31c", "cell": {"a": 5.058, "c": 9.879}, "sites": [["Cd", "2b", 0, 0, 0], ["Co", "2c", "1/3", "2/3", 0.25], ["Te", "2d", "2/3", "1/3", 0.25], ["O", "12i", 0.0101, 0.3785, 0.1412]]}}, "notes_on_the_results": {"notes": ["Through its 6 O, Cd shares corners with 6 Co and 6 Te. Through its 6 O, Co shares edges with 3 Te, and corners with 6 Cd. Through its 6 O, Te shares edges with 3 Co, and corners with 6 Cd.", "The relaxed crystal is itself among the listed phases, one from Alexandria.", "Occupations of the d shells' natural orbitals, out of 1 for each spin, with U = 2.3 eV on Co: Co, majority 0.99 × 3, 0.54 × 2 and minority 0.99 × 2, 0.41 × 2, 0.17.", "The electrons with a U may settle in several states, and this is the lowest that a search found in this cell."]}, "run_times": {"relaxation_and_ground_state": ["The learned potential PET-OMat, first guess at the structure, which DFT may not use (18 atoms): 9 s on 4 vCPUs (Intel Xeon).", "r²SCAN+U single point, 19 runs: from 11 s (18 atoms, 32 k-points, light settings) to 85 s (18 atoms, 75 k-points, spin-polarised, light settings) on 4 vCPUs (Intel Xeon), summing to 14 min.", "r²SCAN+U single point, 12 runs (spin-polarised): from 15 s (36 atoms, 16 k-points, light settings) to 80 s (36 atoms, 128 k-points) on 16 vCPUs (Intel Xeon), summing to 6.2 min.", "r²SCAN+U search for the lowest filling of the orbitals, 3 runs (12 k-points, spin-polarised, light settings): from 62 s (36 atoms) to 7.8 min (18 atoms) on 4 vCPUs (Intel Xeon), summing to 17 min.", "r²SCAN+U relaxation, 4 runs (spin-polarised): from 13 s (18 atoms, 48 k-points, 6 steps) to 63 s (36 atoms, 54 k-points, 8 steps) on 16 vCPUs (Intel Xeon), summing to 3.0 min.", "r²SCAN+U single point with band energies, 3 runs (36 atoms, spin-polarised): from 25 s (16 k-points, bands at 12 k-points) to 1.7 min (128 k-points, bands at 29 k-points) on 16 vCPUs (Intel Xeon), summing to 3.1 min.", "r²SCAN+U+SOC single point with band energies (36 atoms, 16 k-points, bands at 12 k-points): 83 s on 16 vCPUs (Intel Xeon).", "Together these used 5.7 vCPU-hours."]}}